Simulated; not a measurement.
{"formula": "HfZr2Ni2", "space_group": "P4/mbm", "property": "orbital make-up of the electronic states", "method": {"name": "r²SCAN, with Löwdin's projections of the states", "program": "our DFT code", "known_error": "In our tests on 61 crystals, our DFT code and VASP agreed within 0.05 eV on a centre and 1 point on a share nine times in ten, but another choice of orbitals often changes a share by 10 to 60% of itself, and typically moves a centre by 0.1 eV, or by 0.3 for an early metal's d and 0.7 for a metal's p."}, "notes": ["Our DFT code projects the states on free atoms' orbitals, made orthogonal by Löwdin's method, and our own script averages over energy, so counts and shares are approximate.", "A shell's centre is the mean energy of the middle 80% of its filled states, over all its element's atoms, and its marks are the means around their 10% and 90% points. Its count includes its share of the bonds, so a formally empty shell has one too.", "Energies are from the Fermi level, and states are counted down to −12 eV, or −17 for Hf 5d and Zr 4d. A shell may have gaps between its marks, so its centre is a mean and needn't be a level. Weight in a distant band can pull a mark far out, and the centre too.", "Densities of states are of both spins, and are converged to about 5%, except beside narrow peaks and in dips. Those at the Fermi level are averaged over about 0.1 eV, so beside a steep edge they take in its tail.", "The rest of the states lies in shells that aren't named, such as most elements' outer s, or in no orbital, as between the atoms. Most metals' empty p shells aren't projected on, so their neighbours' counts and shares take in part of that weight.", "These states are calculated without spin–orbit coupling, which would split Hf 5d."], "structure": {"cell": {"a": 7.294, "c": 3.296}, "sites": [["Hf", "2a", 0, 0, 0], ["Zr", "4h", 0.1677, 0.6677, 0.5], ["Ni", "4g", 0.3753, 0.8753, 0]], "relaxed_in": "r²SCAN", "starting_structure": "a calculated one from the Alexandria database"}, "values": {"filled_shells": {"Hf 5d": {"electrons_per_atom": 3.0, "centre_eV": -1.76, "lower_mark_eV": -3.8, "upper_mark_eV": -0.3}, "Zr 4d": {"electrons_per_atom": 3.2, "centre_eV": -2.14, "lower_mark_eV": -4.0, "upper_mark_eV": -0.4}, "Ni 3d": {"electrons_per_atom": 8.8, "centre_eV": -2.34, "lower_mark_eV": -3.3, "upper_mark_eV": -1.3}}, "states_at_the_fermi_level_per_eV_per_atom": 1.01, "mean_states_per_eV_per_atom_in_ranges_from_the_fermi_level": {"−1.5 to 0 eV": 0.9, "−0.3 to 0 eV": 0.86, "0 to 0.3 eV": 0.99, "0 to 1.5 eV": 1.08}, "shares_at_the_fermi_level_percent": {"Zr 4d": 39, "Hf 5d": 25, "Ni 3d": 16, "the rest": 20}, "states_at_the_fermi_level_per_eV_per_atom_of_its_element": {"Hf 5d": 1.25, "Zr 4d": 0.98, "Ni 3d": 0.41}}, "ground_state": {"method": "r²SCAN", "program": "our DFT code", "energy_above_hull_meV_per_atom": 63, "magnetic_order": "none"}, "notes_on_the_results": {"notes": ["Within 1.5 eV of the Fermi level the density of states, per eV and atom and averaged over about 0.1 eV, is highest (1.51) at +0.75 eV. It stays above half of that from −1.08 to +1.38 eV. Within 1.5 eV of the Fermi level it is lowest (0.52) at −1.25 eV."]}, "run_times": {"this_property": ["Our DFT code, r²SCAN single point with density of states (10 atoms, 275 k-points, 1,620-point k-mesh for the density of states): 19 s on 16 vCPUs (AMD EPYC)."]}}